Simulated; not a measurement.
{"formula": "CaPtAl2", "space_group": "R3m", "property": "orbital make-up of the electronic states", "method": {"name": "r²SCAN, with Löwdin's projections of the states", "program": "our DFT code", "known_error": "In our tests on 61 crystals, our DFT code and VASP agreed within 0.05 eV on a centre and 1 point on a share nine times in ten, but another choice of orbitals often changes a share by 10 to 60% of itself, and typically moves a centre by 0.1 eV, or by 0.3 for an early metal's d and 0.7 for a metal's p."}, "notes": ["Our DFT code projects the states on free atoms' orbitals, made orthogonal by Löwdin's method, and our own script averages over energy, so counts and shares are approximate.", "A shell's centre is the mean energy of the middle 80% of its filled states, over all its element's atoms, and its marks are the means around their 10% and 90% points. Its count includes its share of the bonds, so a formally empty shell has one too.", "Energies are from the Fermi level, and states are counted down to −12 eV, or −17 for Al 3p. A shell may have gaps between its marks, so its centre is a mean and needn't be a level. Weight in a distant band can pull a mark far out, and the centre too.", "Densities of states are of both spins, and are converged to about 5%, except beside narrow peaks and in dips. Those at the Fermi level are averaged over about 0.1 eV, so beside a steep edge they take in its tail.", "The rest of the states lies in shells that aren't named, such as most elements' outer s, or in no orbital, as between the atoms. Most metals' empty p shells aren't projected on, so their neighbours' counts and shares take in part of that weight.", "The empty d shell of Ca is projected on for the shares, and not for the counts.", "The d shell of Ca is wide enough to take in part of the neighbours' states, so its weight at the Fermi level can be too high.", "These states are calculated without spin–orbit coupling, which would split Pt 5d."], "values": {"filled_shells": {"Pt 5d": {"electrons_per_atom": 9.1, "centre_eV": -4.06, "lower_mark_eV": -5.6, "upper_mark_eV": -2.7}, "Al 3p": {"electrons_per_atom": 2.5, "centre_eV": -3.05, "lower_mark_eV": -7.0, "upper_mark_eV": -0.5}}, "states_at_the_fermi_level_per_eV_per_atom": 0.39, "mean_states_per_eV_per_atom_in_ranges_from_the_fermi_level": {"−1.5 to 0 eV": 0.44, "−0.3 to 0 eV": 0.39, "0 to 0.3 eV": 0.41, "0 to 1.5 eV": 0.37}, "shares_at_the_fermi_level_percent": {"Al 3p": 51, "Ca 3d": 23, "Pt 5d": 10, "the rest": 16}, "states_at_the_fermi_level_per_eV_per_atom_of_its_element": {"Ca 3d": 0.36, "Pt 5d": 0.16, "Al 3p": 0.4}}, "structure": {"cell": {"a": 4.319, "c": 15.925}, "sites": [["Ca", "3a", 0, 0, 0], ["Pt", "3a", 0, 0, 0.1853], ["Al", "3a", 0, 0, 0.5387], ["Al", "3a", 0, 0, 0.8022]], "relaxed_in": "r²SCAN", "starting_structure": "a calculated one from the Alexandria database"}, "ground_state": {"method": "r²SCAN", "program": "our DFT code", "energy_above_hull_meV_per_atom": 78, "magnetic_order": "none"}, "notes_on_the_results": {"notes": ["Within 1.5 eV of the Fermi level the density of states, per eV and atom and averaged over about 0.1 eV, is highest (0.51) at −1.25 eV. It stays above half of that from −2.93 to +0.93 eV, which reaches beyond those 1.5 eV. Within 1.5 eV of the Fermi level it is lowest (0.23) at +1.05 eV.", "The remaining notes are on the crystal's structure and ground state.", "The crystal lies 78 meV per atom above another structure of this formula, one built by analogy with a form of CaPtIn₂, in space group Cmcm."]}, "run_times": {"this_property": ["Our DFT code, r²SCAN single point with density of states, 2 runs (4 atoms, 10×10×10 k-mesh, 18×18×18 k-mesh for the density of states): 12 to 17 s each on 16 vCPUs (Intel Xeon).", "Of these, the runs added for the analysis of the shells (methods run: r²SCAN) used 4.5 vCPU-minutes.", "Of these, the runs added for the analysis of the Fermi level (methods run: r²SCAN) used 3.2 vCPU-minutes.", "A calculation may also rest on runs that weren't added for it."]}}